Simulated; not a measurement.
{"formula": "BaMgSnAs2", "space_group": "Cmc2_1", "property": "orbital make-up of the electronic states", "method": {"name": "r²SCAN+rVV10, with Löwdin's projections of the states", "program": "our DFT code", "known_error": "In our tests on 61 crystals, our DFT code and VASP agreed within 0.05 eV on a centre and 1 point on a share nine times in ten, but another choice of orbitals often changes a share by 10 to 60% of itself, and typically moves a centre by 0.1 eV, or by 0.3 for an early metal's d and 0.7 for a metal's p."}, "notes": ["Our DFT code projects the states on free atoms' orbitals, made orthogonal by Löwdin's method, and our own script averages over energy, so counts and shares are approximate.", "A shell's centre is the mean energy of the middle 80% of its filled states, over all its element's atoms, and its marks are the means around their 10% and 90% points. Its count includes its share of the bonds, so a formally empty shell has one too.", "Energies are from the valence-band top, and states are counted down to −17 eV. A shell may have gaps between its marks, so its centre is a mean and needn't be a level. Weight in a distant band can pull a mark far out, and the centre too.", "The shares of the highest filled and the lowest empty state are means over any states that are degenerate with them. Those within 0.3 eV can differ, since a flatter band nearby can outweigh that state.", "The rest of the states lies in shells that aren't named, such as most elements' outer s, or in no orbital, as between the atoms. Most metals' empty p shells aren't projected on, so their neighbours' counts and shares take in part of that weight.", "The empty d shell of Ba is projected on for the shares, and not for the counts.", "The d shell of Ba is wide enough to take in part of the neighbours' states, so its weight in the filled states can be too high.", "These states are calculated without spin–orbit coupling, which would split Ba 5p and Sn 5p."], "caution": "The crystal's structure or ground state is in some doubt; see the notes after the results.", "structure": {"cell": {"a": 4.304, "b": 15.207, "c": 9.142}, "sites": [["Ba", "4a", 0, 0.18, 0], ["Mg", "4a", 0, 0.4167, 0.18], ["Sn", "4a", 0, 0.0912, 0.378], ["As", "4a", 0, 0.1809, 0.6379], ["As", "4a", 0, 0.4819, 0.4474]], "relaxed_in": "r²SCAN+rVV10", "starting_structure": "a calculated one from the Open Quantum Materials Database"}, "values": {"filled_shells": {"Ba 5p": {"electrons_per_atom": 6.0, "centre_eV": -13.43, "lower_mark_eV": -13.6, "upper_mark_eV": -12.7}, "Sn 5s": {"electrons_per_atom": 1.7, "centre_eV": -6.35, "lower_mark_eV": -10.4, "upper_mark_eV": -1.6}, "Sn 5p": {"electrons_per_atom": 2.4, "centre_eV": null, "lower_mark_eV": null, "upper_mark_eV": -0.7}, "As 4s": {"electrons_per_atom": 1.7, "centre_eV": -10.2, "lower_mark_eV": -11.5, "upper_mark_eV": -6.9}, "As 4p": {"electrons_per_atom": 4.5, "centre_eV": -2.01, "lower_mark_eV": -4.6, "upper_mark_eV": -0.7}}, "shares_within_0.3_eV_of_the_valence_band_top_percent": {"As 4p": 66, "Sn 5p": 14, "Sn 5s": 8, "Ba 5d": 7, "As 4s": 1, "the rest": 5}, "shares_within_0.3_eV_of_the_conduction_band_bottom_percent": {"Sn 5p": 37, "Ba 5d": 23, "As 4p": 16, "As 4s": 7, "Sn 5s": 5, "the rest": 12}, "shares_of_the_highest_filled_state_percent": {"As 4p": 72, "Sn 5p": 10, "Sn 5s": 9, "Ba 5d": 4, "the rest": 5}, "shares_of_the_lowest_empty_state_percent": {"Ba 5d": 35, "Sn 5p": 28, "As 4p": 17, "As 4s": 5, "Sn 5s": 4, "the rest": 10}}, "ground_state": {"method": "r²SCAN+rVV10", "program": "our DFT code", "energy_above_hull_meV_per_atom": 59, "magnetic_order": "none"}, "notes_on_the_results": {"notes": ["Part of Sn 5p lies far down, among the s bands, which pull its lower mark down to −9.0 eV, and can pull its centre too, which comes out at −2.74 eV, so neither is given as a value.", "The highest energy at which Ba 5p holds most of the states is −13.16 eV, and the next band begins 1.55 eV above that.", "The remaining notes are on the crystal's structure and ground state.", "The crystal's relaxation moved far from the starting structure.", "At its size, the gap in r²SCAN+rVV10 is typically 20 to 40% too narrow, by our tests, and can be under half the real one."]}, "run_times": {"this_property": ["Our DFT code, r²SCAN+rVV10 single point with density of states, 2 runs (10 atoms, 196 k-points, 1,176-point k-mesh for the density of states): 69 to 95 s each on 16 vCPUs (AMD EPYC).", "Of these, the runs added for the analysis of the shells (methods run: r²SCAN+rVV10) used 18 vCPU-minutes.", "Of these, the runs added for the analysis of the band edges (methods run: r²SCAN+rVV10) used 25 vCPU-minutes.", "A calculation may also rest on runs that weren't added for it."]}}